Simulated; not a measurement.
{"formula": "Sr3In2Al2", "space_group": "C2/m", "property": "Bader charges", "method": {"name": "r²SCAN, with Bader's analysis of the density", "program": "our DFT code", "known_error": "In our tests on over 100 crystals, our DFT code's and VASP's mean charges of an element differed by 0.01 e in the median, and by about 0.3 e at most, in perchlorates, where our DFT code's match a calculation with all the electrons."}, "notes": ["Sites are numbered by element in the order of the structure's list, and are given only where an element's atoms differ by 0.05 e or more.", "A Bader charge is not an oxidation state: in a salt it's usually smaller, and in an alloy it also counts how the atoms share the space.", "Our own script averages the atoms' charges, and gives any maximum of the density on a bond between two like atoms of a non-metal or metalloid to those atoms.", "Electrons between the atoms, as in an electride, count as an atom's unless the density has a maximum there."], "structure": {"cell": {"a": 12.488, "b": 4.464, "c": 8.992, "beta": 115.06}, "sites": [["Sr", "2a", 0, 0, 0], ["Sr", "4i", 0.1919, 0, 0.6458], ["In", "4i", 0.4784, 0, 0.6637], ["Al", "4i", 0.3021, 0, 0.0642]], "relaxed_in": "r²SCAN", "starting_structure": "a calculated one from the Alexandria database"}, "values": {"mean_charges_e": {"Sr": 1.33, "In": -1.36, "Al": -0.64}, "charges_of_unlike_sites_e": {"Sr1": 1.37, "Sr2": 1.31}, "mean_basin_volumes_Å3": {"Sr": 22.9, "In": 48.0, "Al": 31.1}}, "ground_state": {"method": "r²SCAN", "program": "our DFT code", "energy_above_hull_meV_per_atom": 24, "magnetic_order": "none"}, "run_times": {"this_property": ["Our DFT code, r²SCAN single point with Bader charges (7 atoms, 450 k-points): 9 s on 16 vCPUs (AMD EPYC)."]}}